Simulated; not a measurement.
{"material": "amorphous Sn₀.₉Si₀.₁O₂ on InGaAs₂", "family": "amorphous insulators on silicon, germanium and other cubic channels", "design": {"channel": "InGaAs2", "host": "Sn", "guest": "Si", "share": 0.1, "nitrogen": 0}, "what": "one periodic stack of amorphous Sn₀.₉Si₀.₁O₂ and InGaAs₂(001), with two interfaces", "formula": "Ga24In24Sn45As40O112Si5", "method": "A stack is periodic, with two abrupt interfaces on InGaAs₂(001), and has no native oxide, interlayer, hydrogen or fixed charge. Both of the channel's faces end in Ga and In. The insulator has just enough extra anions to take the electrons of the faces' cut bonds. The channel is an unstrained, ordered cell of eight atoms, and not a random alloy. The insulator was melted and quenched between the faces by the learned potential PET-MAD, with every mass set to 25 u, under restraints that keep the channel whole, its back bonds free of anions, the anions apart and the film unpolarised. Then r²SCAN relaxed it for up to about eight steps at one k-point, with the channel's inner planes held, and lined up the two sides by the potentials at their atoms. The insulator's edges are medians over 6 cells of the glass alone, which PET-MAD quenched and r²SCAN relaxed. They are from PBE0 with 1/ε∞ of exact exchange, in one snapshot of PET-MAD's zero-point and 300 K vibrations. The channel's edges are HSE06's at r²SCAN's lattice, with the valence edge raised as spin–orbit coupling raises r²SCAN's. The code is our DFT code, but for the channel's lattice and spin–orbit shift and the glass's ε∞, which are VASP's.", "check_against_measurements": {"summary": "This method failed its check, against internal photoemission from one group on 12 channels and photoemission from seven groups on silicon. Between channels, a change in the insulator's conduction edge over the channel's valence edge was 0.68 eV off (root mean square), where 0.5 was allowed and predicting no change gives 0.70. A change of insulator was 0.69 eV off for electrons, against 0.64, and 0.87 for holes, against 0.92. Without silica, both were about twice as far off as predicting no change. Against internal photoemission, the conduction edges of insulators other than silica lay 0.5 eV too low on silicon, on average, and 0.5 eV too high on germanium. Barriers for holes were 0.7 eV too high on average, and Al₂O₃'s and HfO₂'s on silicon 0.9 to 2.3 eV too high. Nine of the alloy channels weren't compared, SiGe among them. The channel's gap, which the barrier for electrons subtracts, is unchecked, as are the density, the permittivity and the bonds.", "properties": {}}, "caveats": ["The potential feels no long-range field, and it sets where the ions near the interface end up, and so the interface's dipole. Melting eight pairs again in r²SCAN moved their mean barriers by up to 0.7 eV, and the standard errors leave that out.", "A stack has a gap if r²SCAN gives it over 0.3 eV at its one k-point. The others are averaged in, and the mean is unsound if they are the majority.", "By our own rule, a cell is partly crystallised if its cations' strongest Bragg peak is over half a perfect crystal's. Glassy ones have 0.15 to 0.4 of it, and some lie between.", "The hybrid's gaps of these glasses can miss those of real films by about 2 eV either way. Silica's is 9.9 eV against a measured 8.9 (Afanas'ev and Stesmans, 2000)."], "this_stack": {"electron_barrier_ev": null, "hole_barrier_ev": null, "r2scan_gap_at_one_k_point_ev": 0.175}, "mean_of_all_stacks": {"electron_barrier_ev": null, "hole_barrier_ev": null, "percent_with_a_gap": 10.0}, "partly_crystallised": false, "strongest_bragg_peak_of_the_cations": 0.188, "mean_atom_of_the_channel_faces": {"bonds_to_insulator_anions": 2.375, "bonds_to_insulator_cations": 0.062, "bonds_along_the_face": 0.0, "share_with_under_four_bonds": 0.0}, "largest_force_left_ev_angstrom": 0.359, "quench_ps": 15.0, "structure_from_learned_potential": {"lattice_angstrom": [[11.782, 0.0, 0.0], [0.0, 11.782, 0.0], [0.0, 0.0, 32.468]], "sites_fractional": [["Ga", 0.0507, 0.9992, 0.4608], ["In", 0.2028, 0.2598, 0.4743], ["Ga", 0.9564, 0.4972, 0.4458], ["In", 0.2986, 0.7908, 0.4554], ["Ga", 0.4978, 0.0411, 0.4484], ["In", 0.7426, 0.2217, 0.4652], ["Ga", 0.5269, 0.5039, 0.4419], ["In", 0.7051, 0.7656, 0.4615], ["As", 0.106, 0.377, 0.4136], ["As", 0.3682, 0.1619, 0.4089], ["As", 0.1372, 0.8784, 0.4075], ["As", 0.3906, 0.6312, 0.4063], ["As", 0.6318, 0.3578, 0.4072], ["As", 0.8999, 0.1176, 0.4182], ["As", 0.6039, 0.8888, 0.4067], ["As", 0.8725, 0.6555, 0.4087], ["Ga", 0.9983, 0.2463, 0.3665], ["In", 0.2631, 0.015, 0.3634], ["Ga", 0.0055, 0.7542, 0.3634], ["In", 0.2486, 0.5, 0.3654], ["Ga", 0.4998, 0.2523, 0.3626], ["In", 0.7587, 0.004, 0.3667], ["Ga", 0.5039, 0.7535, 0.3613], ["In", 0.755, 0.5047, 0.3645], ["As", 0.1151, 0.125, 0.3175], ["As", 0.385, 0.375, 0.3175], ["As", 0.1151, 0.625, 0.3175], ["As", 0.385, 0.875, 0.3175], ["As", 0.6151, 0.125, 0.3175], ["As", 0.885, 0.375, 0.3175], ["As", 0.6151, 0.625, 0.3175], ["As", 0.885, 0.875, 0.3175], ["Ga", 0.0, 0.0, 0.2721], ["In", 0.25, 0.25, 0.2721], ["Ga", 0.0, 0.5, 0.2721], ["In", 0.25, 0.75, 0.2721], ["Ga", 0.5, 0.0, 0.2721], ["In", 0.75, 0.25, 0.2721], ["Ga", 0.5, 0.5, 0.2721], ["In", 0.75, 0.75, 0.2721], ["As", 0.1151, 0.375, 0.2268], ["As", 0.385, 0.125, 0.2268], ["As", 0.1151, 0.875, 0.2268], ["As", 0.385, 0.625, 0.2268], ["As", 0.6151, 0.375, 0.2268], ["As", 0.885, 0.125, 0.2268], ["As", 0.6151, 0.875, 0.2268], ["As", 0.885, 0.625, 0.2268], ["Ga", 0.0, 0.25, 0.1814], ["In", 0.25, 0.0, 0.1814], ["Ga", 0.0, 0.75, 0.1814], ["In", 0.25, 0.5, 0.1814], ["Ga", 0.5, 0.25, 0.1814], ["In", 0.75, 0.0, 0.1814], ["Ga", 0.5, 0.75, 0.1814], ["In", 0.75, 0.5, 0.1814], ["As", 0.1151, 0.125, 0.1361], ["As", 0.385, 0.375, 0.1361], ["As", 0.1151, 0.625, 0.1361], ["As", 0.385, 0.875, 0.1361], ["As", 0.6151, 0.125, 0.1361], ["As", 0.885, 0.375, 0.1361], ["As", 0.6151, 0.625, 0.1361], ["As", 0.885, 0.875, 0.1361], ["Ga", 0.9945, 0.0076, 0.0909], ["In", 0.2521, 0.2547, 0.087], ["Ga", 0.9995, 0.5008, 0.0939], ["In", 0.2469, 0.7552, 0.0923], ["Ga", 0.5079, 0.9888, 0.0893], ["In", 0.748, 0.2501, 0.0904], ["Ga", 0.4969, 0.5015, 0.0891], ["In", 0.7397, 0.7587, 0.0884], ["As", 0.1117, 0.3901, 0.0468], ["As", 0.4012, 0.1229, 0.0457], ["As", 0.1149, 0.8846, 0.048], ["As", 0.3803, 0.6339, 0.0477], ["As", 0.6172, 0.3729, 0.0416], ["As", 0.8778, 0.1256, 0.0439], ["As", 0.6208, 0.8834, 0.0371], ["As", 0.8874, 0.625, 0.051], ["Ga", 0.99, 0.2699, 0.0038], ["In", 0.2606, 0.9989, 0.0043], ["Ga", 0.0121, 0.7424, 0.0073], ["In", 0.2355, 0.5275, 0.0012], ["Ga", 0.5523, 0.2044, 0.9997], ["In", 0.7922, 0.0077, 0.9803], ["Ga", 0.4761, 0.7606, 0.9978], ["In", 0.777, 0.4839, 0.004], ["O", 0.045, 0.7643, 0.5655], ["O", 0.0862, 0.2424, 0.8901], ["O", 0.4449, 0.9398, 0.5678], ["Sn", 0.9299, 0.2191, 0.5673], ["O", 0.9695, 0.549, 0.5038], ["Sn", 0.8542, 0.1627, 0.6913], ["O", 0.5008, 0.6971, 0.7137], ["O", 0.0821, 0.2558, 0.5451], ["O", 0.8683, 0.4414, 0.8671], ["Sn", 0.7851, 0.79, 0.7471], ["Sn", 0.3661, 0.9566, 0.6213], ["O", 0.3099, 0.7561, 0.597], ["O", 0.3691, 0.8639, 0.976], ["Sn", 0.113, 0.6306, 0.7007], ["O", 0.16, 0.0886, 0.4874], ["Sn", 0.6112, 0.7731, 0.6692], ["O", 0.6607, 0.1359, 0.9665], ["O", 0.5712, 0.2355, 0.7454], ["O", 0.0635, 0.7819, 0.6685], ["O", 0.3564, 0.7127, 0.5107], ["O", 0.1408, 0.7138, 0.4912], ["O", 0.3603, 0.3941, 0.9963], ["O", 0.97, 0.2984, 0.6883], ["O", 0.4489, 0.3554, 0.8019], ["O", 0.8692, 0.1711, 0.8377], ["O", 0.4504, 0.4462, 0.9239], ["O", 0.0996, 0.3745, 0.6299], ["O", 0.095, 0.4564, 0.9183], ["O", 0.2066, 0.917, 0.5453], ["Sn", 0.1592, 0.687, 0.7983], ["Sn", 0.438, 0.7419, 0.836], ["O", 0.3747, 0.1441, 0.7527], ["O", 0.4735, 0.2405, 0.9506], ["Sn", 0.3095, 0.0463, 0.5259], ["O", 0.3259, 0.2895, 0.671], ["Sn", 0.9235, 0.482, 0.9208], ["Sn", 0.9757, 0.7298, 0.5074], ["O", 0.5766, 0.8088, 0.5067], ["O", 0.5757, 0.0249, 0.7852], ["O", 0.1108, 0.0098, 0.6154], ["O", 0.6837, 0.0312, 0.8672], ["O", 0.02, 0.1027, 0.7751], ["Sn", 0.5845, 0.1593, 0.9054], ["O", 0.9421, 0.4091, 0.5777], ["O", 0.9491, 0.7895, 0.7403], ["Sn", 0.0368, 0.9393, 0.567], ["O", 0.0964, 0.1814, 0.9796], ["O", 0.7113, 0.8673, 0.9507], ["O", 0.153, 0.9494, 0.736], ["O", 0.7558, 0.3772, 0.7848], ["O", 0.66, 0.2119, 0.811], ["O", 0.0307, 0.3375, 0.8109], ["O", 0.5062, 0.2877, 0.5703], ["Sn", 0.9951, 0.9389, 0.7625], ["O", 0.4859, 0.8058, 0.8893], ["Sn", 0.3627, 0.469, 0.8304], ["Si", 0.4174, 0.5805, 0.9248], ["O", 0.5177, 0.0022, 0.9232], ["Sn", 0.9366, 0.422, 0.6434], ["Sn", 0.1174, 0.428, 0.7716], ["O", 0.9523, 0.0158, 0.7014], ["O", 0.7425, 0.7688, 0.8787], ["O", 0.9092, 0.8957, 0.6164], ["O", 0.0508, 0.5913, 0.763], ["Sn", 0.1997, 0.1118, 0.7525], ["O", 0.4325, 0.5367, 0.5692], ["O", 0.7917, 0.5751, 0.9485], ["O", 0.9675, 0.6506, 0.9099], ["O", 0.7271, 0.6475, 0.7689], ["Sn", 0.7763, 0.3199, 0.8437], ["O", 0.6892, 0.017, 0.5633], ["Sn", 0.0697, 0.0922, 0.9289], ["Si", 0.3852, 0.3482, 0.9511], ["O", 0.2509, 0.5265, 0.7888], ["O", 0.695, 0.5008, 0.5463], ["O", 0.4421, 0.0964, 0.6533], ["O", 0.5868, 0.6994, 0.5741], ["O", 0.2821, 0.6317, 0.6704], ["O", 0.6398, 0.872, 0.7282], ["Sn", 0.194, 0.9326, 0.8442], ["O", 0.2997, 0.3655, 0.5922], ["O", 0.4585, 0.834, 0.655], ["Sn", 0.045, 0.1763, 0.8312], ["O", 0.4651, 0.1768, 0.8624], ["O", 0.7456, 0.3124, 0.7069], ["O", 0.7345, 0.0618, 0.6687], ["Sn", 0.7846, 0.0156, 0.6128], ["O", 0.3824, 0.9596, 0.479], ["Sn", 0.5729, 0.601, 0.7568], ["Sn", 0.6341, 0.8902, 0.8964], ["O", 0.9137, 0.0542, 0.5609], ["O", 0.6101, 0.6145, 0.47], ["O", 0.9955, 0.9082, 0.5032], ["Sn", 0.1559, 0.3002, 0.6837], ["Sn", 0.8393, 0.4448, 0.5243], ["O", 0.2846, 0.5897, 0.9394], ["Sn", 0.8272, 0.7401, 0.9308], ["Sn", 0.142, 0.6665, 0.9127], ["Si", 0.1713, 0.353, 0.8982], ["O", 0.1835, 0.2829, 0.7468], ["O", 0.1395, 0.4604, 0.7087], ["O", 0.8125, 0.2719, 0.527], ["O", 0.6872, 0.2887, 0.8939], ["Si", 0.7076, 0.2728, 0.756], ["O", 0.2113, 0.8224, 0.8997], ["O", 0.8345, 0.4085, 0.4642], ["O", 0.18, 0.5705, 0.5789], ["O", 0.2907, 0.7894, 0.8147], ["O", 0.0786, 0.8475, 0.8096], ["O", 0.8652, 0.1899, 0.6235], ["O", 0.7678, 0.4443, 0.6346], ["Sn", 0.1016, 0.9659, 0.6732], ["O", 0.9032, 0.3802, 0.9725], ["O", 0.5546, 0.8073, 0.7985], ["O", 0.5383, 0.299, 0.6577], ["O", 0.4688, 0.5956, 0.8035], ["O", 0.3126, 0.1017, 0.588], ["O", 0.6727, 0.8615, 0.6211], ["O", 0.2335, 0.4084, 0.514], ["O", 0.4161, 0.9045, 0.7417], ["Sn", 0.3958, 0.3731, 0.536], ["O", 0.1121, 0.6556, 0.9766], ["Sn", 0.4543, 0.2057, 0.702], ["O", 0.1468, 0.6214, 0.8542], ["Sn", 0.1416, 0.4028, 0.5677], ["O", 0.8271, 0.9277, 0.7867], ["Sn", 0.4844, 0.1895, 0.8029], ["O", 0.7886, 0.1551, 0.7527], ["O", 0.0663, 0.0297, 0.8698], ["Sn", 0.5101, 0.64, 0.5211], ["O", 0.4974, 0.6575, 0.9536], ["O", 0.4044, 0.5999, 0.8739], ["O", 0.9112, 0.0545, 0.9375], ["O", 0.3464, 0.211, 0.5102], ["O", 0.3487, 0.9708, 0.86], ["O", 0.2189, 0.724, 0.7371], ["O", 0.8131, 0.7436, 0.5102], ["O", 0.265, 0.9078, 0.6676], ["O", 0.6123, 0.1096, 0.4753], ["O", 0.7784, 0.7443, 0.6847], ["Sn", 0.3243, 0.5926, 0.6122], ["Sn", 0.7467, 0.0639, 0.8092], ["O", 0.565, 0.4599, 0.727], ["O", 0.2377, 0.3857, 0.8569], ["O", 0.4662, 0.4756, 0.4945], ["Si", 0.5388, 0.9054, 0.763], ["Sn", 0.3601, 0.9228, 0.9176], ["Sn", 0.6015, 0.8753, 0.5619], ["Sn", 0.4039, 0.2355, 0.6142], ["Sn", 0.9121, 0.7418, 0.6434], ["Sn", 0.3486, 0.787, 0.7026], ["O", 0.2659, 0.3108, 0.9306], ["O", 0.2072, 0.0986, 0.8142], ["O", 0.6097, 0.5931, 0.6504], ["O", 0.2301, 0.0264, 0.9419], ["Sn", 0.6417, 0.4223, 0.6756], ["O", 0.851, 0.6515, 0.5979], ["O", 0.1657, 0.1286, 0.6898], ["O", 0.9174, 0.8209, 0.9735], ["Sn", 0.6995, 0.5871, 0.5975], ["Sn", 0.2153, 0.7381, 0.5468], ["O", 0.9725, 0.5798, 0.6664]]}, "structure_after_r2scan": {"lattice_angstrom": [[11.782, 0.0, 0.0], [0.0, 11.782, 0.0], [0.0, 0.0, 32.468]], "sites_fractional": [["Ga", 0.0378, 0.9987, 0.4568], ["In", 0.2109, 0.2582, 0.4645], ["Ga", 0.9565, 0.4913, 0.4438], ["In", 0.2903, 0.7866, 0.4559], ["Ga", 0.4946, 0.0358, 0.449], ["In", 0.7416, 0.2136, 0.4628], ["Ga", 0.5198, 0.4953, 0.4417], ["In", 0.6844, 0.7605, 0.4638], ["As", 0.1037, 0.3783, 0.4097], ["As", 0.3696, 0.1578, 0.4078], ["As", 0.1325, 0.875, 0.407], ["As", 0.3872, 0.629, 0.4075], ["As", 0.6287, 0.3541, 0.4075], ["As", 0.8964, 0.116, 0.4154], ["As", 0.5994, 0.8853, 0.407], ["As", 0.8728, 0.6569, 0.4109], ["Ga", 0.9965, 0.245, 0.3644], ["In", 0.2591, 0.0117, 0.363], ["Ga", 0.0041, 0.7526, 0.363], ["In", 0.2489, 0.5011, 0.3641], ["Ga", 0.4994, 0.2517, 0.3614], ["In", 0.7548, 0.0005, 0.3658], ["Ga", 0.5005, 0.7502, 0.3614], ["In", 0.7515, 0.5023, 0.365], ["As", 0.1151, 0.125, 0.3175], ["As", 0.385, 0.375, 0.3175], ["As", 0.1151, 0.625, 0.3175], ["As", 0.385, 0.875, 0.3175], ["As", 0.6151, 0.125, 0.3175], ["As", 0.885, 0.375, 0.3175], ["As", 0.6151, 0.625, 0.3175], ["As", 0.885, 0.875, 0.3175], ["Ga", 0.0, 0.0, 0.2721], ["In", 0.25, 0.25, 0.2721], ["Ga", 0.0, 0.5, 0.2721], ["In", 0.25, 0.75, 0.2721], ["Ga", 0.5, 0.0, 0.2721], ["In", 0.75, 0.25, 0.2721], ["Ga", 0.5, 0.5, 0.2721], ["In", 0.75, 0.75, 0.2721], ["As", 0.1151, 0.375, 0.2268], ["As", 0.385, 0.125, 0.2268], ["As", 0.1151, 0.875, 0.2268], ["As", 0.385, 0.625, 0.2268], ["As", 0.6151, 0.375, 0.2268], ["As", 0.885, 0.125, 0.2268], ["As", 0.6151, 0.875, 0.2268], ["As", 0.885, 0.625, 0.2268], ["Ga", 0.0, 0.25, 0.1814], ["In", 0.25, 0.0, 0.1814], ["Ga", 0.0, 0.75, 0.1814], ["In", 0.25, 0.5, 0.1814], ["Ga", 0.5, 0.25, 0.1814], ["In", 0.75, 0.0, 0.1814], ["Ga", 0.5, 0.75, 0.1814], ["In", 0.75, 0.5, 0.1814], ["As", 0.1151, 0.125, 0.1361], ["As", 0.385, 0.375, 0.1361], ["As", 0.1151, 0.625, 0.1361], ["As", 0.385, 0.875, 0.1361], ["As", 0.6151, 0.125, 0.1361], ["As", 0.885, 0.375, 0.1361], ["As", 0.6151, 0.625, 0.1361], ["As", 0.885, 0.875, 0.1361], ["Ga", 0.9954, 0.0048, 0.0905], ["In", 0.2535, 0.2504, 0.0877], ["Ga", 0.0003, 0.4987, 0.0934], ["In", 0.2489, 0.7524, 0.092], ["Ga", 0.5084, 0.9876, 0.0887], ["In", 0.7489, 0.2487, 0.0898], ["Ga", 0.4991, 0.498, 0.0896], ["In", 0.7415, 0.7569, 0.0883], ["As", 0.1083, 0.3794, 0.0469], ["As", 0.3986, 0.1177, 0.0443], ["As", 0.1121, 0.8761, 0.0465], ["As", 0.3788, 0.6238, 0.0473], ["As", 0.6138, 0.366, 0.0395], ["As", 0.8756, 0.1185, 0.0432], ["As", 0.6194, 0.876, 0.0357], ["As", 0.8858, 0.6206, 0.0497], ["Ga", 0.9886, 0.2583, 0.0031], ["In", 0.2615, 0.9864, 0.0038], ["Ga", 0.0122, 0.7318, 0.0053], ["In", 0.234, 0.5124, 0.002], ["Ga", 0.5494, 0.1955, 0.9978], ["In", 0.7831, 0.9954, 0.9812], ["Ga", 0.4755, 0.7443, 0.997], ["In", 0.7774, 0.4752, 0.0037], ["O", 0.0276, 0.7463, 0.5584], ["O", 0.0797, 0.2174, 0.8876], ["O", 0.4364, 0.9106, 0.5738], ["Sn", 0.9279, 0.2011, 0.5691], ["O", 0.962, 0.5475, 0.5011], ["Sn", 0.8628, 0.1412, 0.6922], ["O", 0.499, 0.6595, 0.7182], ["O", 0.0869, 0.2202, 0.5545], ["O", 0.8644, 0.4139, 0.8657], ["Sn", 0.778, 0.7579, 0.7469], ["Sn", 0.3083, 0.9247, 0.6109], ["O", 0.2675, 0.7531, 0.5951], ["O", 0.3677, 0.8477, 0.9752], ["Sn", 0.1089, 0.597, 0.7031], ["O", 0.1478, 0.092, 0.4821], ["Sn", 0.5989, 0.7253, 0.6699], ["O", 0.6553, 0.1232, 0.964], ["O", 0.5645, 0.2054, 0.7421], ["O", 0.0613, 0.7473, 0.6707], ["O", 0.3389, 0.6933, 0.5113], ["O", 0.1265, 0.706, 0.4849], ["O", 0.3532, 0.3773, 0.9923], ["O", 0.9759, 0.2752, 0.6965], ["O", 0.445, 0.3308, 0.8009], ["O", 0.861, 0.1446, 0.8357], ["O", 0.4447, 0.4263, 0.9198], ["O", 0.1013, 0.3545, 0.6334], ["O", 0.088, 0.433, 0.9145], ["O", 0.1966, 0.9059, 0.5407], ["Sn", 0.1611, 0.661, 0.7989], ["Sn", 0.4382, 0.717, 0.8352], ["O", 0.3707, 0.111, 0.7517], ["O", 0.467, 0.2222, 0.9479], ["Sn", 0.2843, 0.0454, 0.5193], ["O", 0.3217, 0.2638, 0.6708], ["Sn", 0.9173, 0.4636, 0.919], ["Sn", 0.9573, 0.7279, 0.4982], ["O", 0.5507, 0.7941, 0.5082], ["O", 0.5734, 0.9965, 0.7819], ["O", 0.127, 0.9542, 0.6155], ["O", 0.6765, 0.0086, 0.8648], ["O", 0.0117, 0.0715, 0.7744], ["Sn", 0.5767, 0.1395, 0.9043], ["O", 0.9537, 0.3978, 0.5751], ["O", 0.9418, 0.7594, 0.7397], ["Sn", 0.0332, 0.9171, 0.5643], ["O", 0.0939, 0.1729, 0.9765], ["O", 0.7107, 0.8483, 0.9496], ["O", 0.1481, 0.9182, 0.7374], ["O", 0.747, 0.3518, 0.782], ["O", 0.6546, 0.1857, 0.8071], ["O", 0.0212, 0.3051, 0.8082], ["O", 0.4996, 0.2692, 0.568], ["Sn", 0.9892, 0.907, 0.7635], ["O", 0.484, 0.7865, 0.8875], ["Sn", 0.3632, 0.4434, 0.8327], ["Si", 0.4125, 0.561, 0.9242], ["O", 0.5141, 0.9822, 0.922], ["Sn", 0.9341, 0.3825, 0.6448], ["Sn", 0.1245, 0.3987, 0.7758], ["O", 0.949, 0.9845, 0.7002], ["O", 0.7437, 0.7536, 0.8765], ["O", 0.9121, 0.8587, 0.6212], ["O", 0.0513, 0.5619, 0.7657], ["Sn", 0.1952, 0.0818, 0.7526], ["O", 0.4216, 0.5297, 0.5708], ["O", 0.7873, 0.5604, 0.9458], ["O", 0.9643, 0.6299, 0.906], ["O", 0.7246, 0.6167, 0.7704], ["Sn", 0.7718, 0.2956, 0.841], ["O", 0.6948, 0.9724, 0.5629], ["Sn", 0.063, 0.0726, 0.9292], ["Si", 0.3786, 0.3294, 0.9477], ["O", 0.2574, 0.5029, 0.7891], ["O", 0.7021, 0.4696, 0.5449], ["O", 0.426, 0.0695, 0.6497], ["O", 0.5916, 0.6715, 0.5713], ["O", 0.2695, 0.6033, 0.6704], ["O", 0.6369, 0.8408, 0.7255], ["Sn", 0.1864, 0.9061, 0.8458], ["O", 0.2965, 0.3383, 0.5906], ["O", 0.4404, 0.7477, 0.6485], ["Sn", 0.0365, 0.1462, 0.8305], ["O", 0.4593, 0.1517, 0.8597], ["O", 0.7433, 0.2832, 0.7048], ["O", 0.7457, 0.0564, 0.6615], ["Sn", 0.7789, 0.9608, 0.6145], ["O", 0.3728, 0.9542, 0.478], ["Sn", 0.5748, 0.5575, 0.7587], ["Sn", 0.6318, 0.8696, 0.896], ["O", 0.9145, 0.0344, 0.5764], ["O", 0.6039, 0.6014, 0.4718], ["O", 0.9818, 0.91, 0.5012], ["Sn", 0.1563, 0.2755, 0.6864], ["Sn", 0.8504, 0.4271, 0.523], ["O", 0.2801, 0.5684, 0.9387], ["Sn", 0.8277, 0.7237, 0.9286], ["Sn", 0.1377, 0.6438, 0.9126], ["Si", 0.163, 0.3296, 0.8945], ["O", 0.1876, 0.2531, 0.7493], ["O", 0.1459, 0.4325, 0.7131], ["O", 0.8205, 0.2526, 0.5265], ["O", 0.6751, 0.2691, 0.8892], ["Si", 0.7004, 0.2442, 0.7538], ["O", 0.2061, 0.7995, 0.8989], ["O", 0.849, 0.3877, 0.4634], ["O", 0.1827, 0.5528, 0.5791], ["O", 0.2917, 0.7661, 0.8135], ["O", 0.0747, 0.8184, 0.81], ["O", 0.8876, 0.2203, 0.6283], ["O", 0.7686, 0.4233, 0.6345], ["Sn", 0.1006, 0.9293, 0.6757], ["O", 0.9002, 0.3687, 0.9716], ["O", 0.5507, 0.7831, 0.797], ["O", 0.5326, 0.2687, 0.6551], ["O", 0.4802, 0.5637, 0.8075], ["O", 0.3, 0.0846, 0.5813], ["O", 0.6574, 0.8323, 0.6259], ["O", 0.2198, 0.3912, 0.5144], ["O", 0.4176, 0.8752, 0.7364], ["Sn", 0.3855, 0.3556, 0.5353], ["O", 0.1073, 0.6369, 0.9753], ["Sn", 0.4464, 0.1713, 0.699], ["O", 0.1508, 0.5957, 0.8544], ["Sn", 0.1384, 0.3795, 0.5703], ["O", 0.8197, 0.8985, 0.7854], ["Sn", 0.4793, 0.1639, 0.8005], ["O", 0.7835, 0.1268, 0.7505], ["O", 0.0575, 0.003, 0.87], ["Sn", 0.4951, 0.6249, 0.5206], ["O", 0.4932, 0.6383, 0.9523], ["O", 0.3951, 0.5819, 0.8735], ["O", 0.9033, 0.0415, 0.9375], ["O", 0.3435, 0.203, 0.5051], ["O", 0.3405, 0.95, 0.8598], ["O", 0.2162, 0.6955, 0.7377], ["O", 0.798, 0.7468, 0.511], ["O", 0.2685, 0.88, 0.6693], ["O", 0.6124, 0.1026, 0.4748], ["O", 0.7693, 0.7024, 0.6854], ["Sn", 0.3267, 0.6015, 0.6136], ["Sn", 0.7399, 0.0363, 0.8075], ["O", 0.567, 0.4252, 0.7249], ["O", 0.225, 0.359, 0.851], ["O", 0.4559, 0.4622, 0.495], ["Si", 0.537, 0.8764, 0.7601], ["Sn", 0.356, 0.903, 0.9171], ["Sn", 0.5866, 0.8468, 0.5651], ["Sn", 0.3993, 0.2082, 0.6115], ["Sn", 0.9087, 0.7027, 0.6466], ["Sn", 0.3462, 0.7518, 0.7021], ["O", 0.2631, 0.291, 0.925], ["O", 0.1984, 0.0698, 0.8138], ["O", 0.5988, 0.5541, 0.6473], ["O", 0.2237, 0.0062, 0.9407], ["Sn", 0.6384, 0.3889, 0.6724], ["O", 0.8426, 0.6334, 0.598], ["O", 0.1585, 0.0994, 0.6902], ["O", 0.9251, 0.8066, 0.9678], ["Sn", 0.6985, 0.5558, 0.5957], ["Sn", 0.1907, 0.7013, 0.5425], ["O", 0.9698, 0.544, 0.668]]}, "definitions": "The barrier for holes is the channel's valence edge less the insulator's, and that for electrons is the insulator's conduction edge less the channel's. By our own rule, the glass's valence edge passes over one filled level for every 20 anions, which in oxides usually puts it 0.2 to 0.7 eV under the highest, and with nitrogen can put it further. Its conduction edge passes over up to as many empty levels that are spread over fewer than ten atoms.", "notes_on_the_results": {"why_null": "Most of this design's stacks have no gap, so charge can cross their interfaces and pin the line-up. The mean barriers are left null, as are those of each stack with no gap."}, "run_times": ["r²SCAN and HSE06 on the channel's crystal in our DFT code (8 atoms): 279 s on 16 vCPUs (AMD EPYC).", "melt, quench and vibrations of the glass with PET-MAD, 6 runs (111 atoms): 1,186 to 2,713 s each on 4 vCPUs (AMD EPYC, Intel Xeon).", "r²SCAN relaxation of the glass in our DFT code, 6 runs (111 atoms): 157 to 743 s each on 16 vCPUs (AMD EPYC, Intel Xeon).", "levels of the glass in our DFT code, once with HSE06 and twice with dielectric-dependent PBE0, 6 runs (111 atoms): 330 to 728 s each on 16 vCPUs (AMD EPYC, Intel Xeon).", "melt and quench of the insulator on the channel with PET-MAD, 10 runs (250 atoms): 795 to 1,594 s each on 16 vCPUs (AMD EPYC, Intel Xeon).", "r²SCAN relaxation of the stack in our DFT code, 10 runs (250 atoms): 312 to 698 s each on 16 vCPUs (AMD EPYC, Intel Xeon)."]}